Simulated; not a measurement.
{"formula": "CrN", "space_group": "Pmmn", "property": "the optical frequencies, with the atoms that move in each", "method": {"name": "lattice dynamics at Γ, starting from the crystal as relaxed in PBE", "program": "our DFT code", "run_in": "PBE", "as_run": ["Our DFT code calculated the vibrations at Γ by perturbation theory in PBE, for the relaxed crystal, in its magnetic order."], "in_general": "The harmonic frequencies at the zone centre of the primitive cell are calculated in the ground state's own method and magnetic order, for a metal or an insulator. They leave out the longitudinal shift, anharmonicity and the rest of the zone, so they can't show that a crystal is stable. Against 15 or more crystals' measurements, r²SCAN's and HSE06's highest frequency was typically 2 or 3% off, more if soft. Our DFT code gives the force constants, or VASP the forces on displaced atoms, from which our own scripts take them. The scripts impose the crystal's symmetry and the acoustic sum rule, and find the modes."}, "notes": ["Our DFT code calculated the vibrations at Γ by perturbation theory in PBE, for the relaxed crystal, in its magnetic order."], "values": {"lowest_optical_vibration_at_Γ_in_cm⁻¹": 172, "highest_vibration_at_Γ_without_the_longitudinal_shift_in_cm⁻¹": 524}, "structure": {"origin_choice": 2, "cell": {"a": 2.996, "b": 4.089, "c": 2.857}, "sites": [["Cr", "2a", 0.25, 0.25, 0.2056], ["N", "2b", 0.25, 0.75, 0.2847]], "relaxed_in": "PBE", "starting_structure": "a measured one from the Crystallography Open Database"}, "notes_on_the_results": {"notes": ["Optical vibrations at Γ in cm⁻¹, each with the element that has the largest share of its kinetic energy: 172 (79% N), 211 (94% Cr), 211 (100% Cr), 251 (98% Cr), 333 (79% N), 358 (100% N), 417 (79% N), 451 (94% N), 524 (98% N).", "Each element's frequency in cm⁻¹, if one of its atoms moved in every primitive cell, all in step, with the other atoms held, as a root mean square over sites and directions: Cr 197 and N 374. That leaves out the forces between an atom and its own copies, the nearest 2.9 Å away, so an atom that moved alone could be far faster. The root mean square of all the frequencies at Γ, with the three acoustic ones as zero, is 299 cm⁻¹."]}, "run_times": {"this_calculation": ["Our DFT code, PBE DFPT Γ-point phonons with their ground state (8 atoms, 1,260 k-points, spin-polarised): 2.9 min on 16 vCPUs (Intel Xeon)."]}}